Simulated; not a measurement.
{"formula": "Sc6Pd5Bi", "space_group": "Immm", "property": "electric field gradients and quadrupole couplings", "method": {"name": "r²SCAN", "program": "our DFT code", "known_error": "In our tests on 74 crystals, 83 quadrupole couplings of various elements lay typically 10% from the measured ones, and within 25% four times in five, though small ones can be far off."}, "notes": ["The gradients are for atoms at rest. Vzz is the tensor's principal value of largest size. A coupling is the size of eQVzz/h, for the isotope's tabulated quadrupole moment Q (Stone, IAEA, INDC(NDS)-0833, 2021, and for Bi arXiv:2503.19488). A site's number counts its element's sites in the structure's order. The gradients are calculated with harder PAW data than usual, which can change the gradients at elements other than Bi by about a tenth.", "Spin–orbit coupling is left out, which can move the gradients at and beside Bi. In our tests it moved some heavy elements' by next to nothing, and Bi's in Bi₂Se₃ by over half."], "caution": "Some of these results are doubtful; see the notes after them.", "values": {"sites": {"Sc1": {"Vzz_1e21_V_per_m2": -1.02, "asymmetry": 0.83, "isotope": "45Sc", "quadrupole_coupling_size_MHz": 5.4, "highest_NQR_line_MHz": 1.07}, "Sc2": {"Vzz_1e21_V_per_m2": 0.91, "asymmetry": 0.01, "isotope": "45Sc", "quadrupole_coupling_size_MHz": 4.82, "highest_NQR_line_MHz": 1.03}, "Pd1": {"Vzz_1e21_V_per_m2": -4.56, "asymmetry": 0.38, "isotope": "105Pd", "quadrupole_coupling_size_MHz": 72.8, "highest_NQR_line_MHz": 21.3}, "Pd2": {"Vzz_1e21_V_per_m2": null}, "Pd3": {"Vzz_1e21_V_per_m2": 2.77, "asymmetry": 0.07, "isotope": "105Pd", "quadrupole_coupling_size_MHz": 44.2, "highest_NQR_line_MHz": 13.3}, "Bi": {"Vzz_1e21_V_per_m2": -4.81, "asymmetry": 0.79, "Vzz_axis": "along b", "isotope": "209Bi", "quadrupole_coupling_size_MHz": 49.0, "highest_NQR_line_MHz": 7.75}}}, "structure": {"cell": {"a": 4.732, "b": 6.757, "c": 14.27}, "sites": [["Sc", "4g", 0, 0.2309, 0], ["Sc", "8l", 0, 0.2594, 0.3257], ["Pd", "2b", 0, 0.5, 0.5], ["Pd", "4i", 0, 0, 0.1632], ["Pd", "4j", 0.5, 0, 0.3314], ["Bi", "2c", 0.5, 0.5, 0]], "relaxed_in": "r²SCAN", "starting_structure": "a calculated one from the Alexandria database"}, "ground_state": {"method": "r²SCAN", "program": "our DFT code", "energy_above_hull_meV_per_atom": 76, "magnetic_order": "none"}, "notes_on_the_results": {"notes": ["In 10²¹ V/m², Vzz comes out as +0.29 (asymmetry 0.50) at Pd2. That isn't given as a value, since it changes much with the k-points.", "At Bi, a coarser mesh of k-points changes the gradient by 8%.", "By Löwdin's projections, Bi's p orbital along the axis of Vzz holds 1.32 electrons, and the two across it 1.33 each on average. These counts move charge from anions to cations, so they compare only between sites with like neighbours, and to about 0.03 electron. In our tests an imbalance of under 0.2 electron followed the gradient poorly.", "The gradient at Pd1 and Pd3 is what is left of large parts that cancel. In our repeats of gradients over 0.3 × 10²¹ V/m² that passed our other checks, our DFT code's and VASP's sizes differed by over a quarter at 3 of 36 sites of Pd and 12 of 55 of Pt.", "At Sc1, Sc2, Pd1 and Pd3, a coarser mesh of k-points may change the gradient by up to a quarter, or by 0.04 × 10²¹ V/m² where it is small.", "Where the asymmetry is near 1, Vzz's sign and axis say little."]}, "run_times": {"this_property": ["Our DFT code, r²SCAN single point with electric field gradients, 2 runs (12 atoms, 800 eV cutoff): 34 s (432 k-points) and 86 s (960 k-points) on 16 vCPUs (Intel Xeon).", "Our DFT code, r²SCAN single point (12 atoms, 432 k-points): 14 s on 16 vCPUs (Intel Xeon).", "Together these used 36 vCPU-minutes."]}}